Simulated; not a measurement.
{"formula": "Ca2RhIrGe2", "space_group": "Ibam", "property": "optical response and colour of a metal", "method": {"name": "r²SCAN", "program": "dft", "known_error": "In our tests on 21 metals, its reflectance near 633 nm missed the measured one by 4 percentage points in the median, but by 19 to 28 in copper, TiN and AuAl₂, and in an earlier test by 38 in VN."}, "notes": ["The spectrum is that of independent particles, without local fields or spin–orbit coupling. The free electrons' damping isn't calculated, but taken as 0.1 eV. The transitions between bands are smeared by 0.1 eV, and their lifetimes, which would smooth peaks and dips, are left out.", "A reflectance is a flat surface's at normal incidence, and the colour is that of its mirror reflection in daylight. They and ε are means over polarisations. The film is free-standing and has that mean ε, and the sunlight is AM1.5G. The sphere is far smaller than the wavelength, and a value for a range is a mean over photon energy. The dip is the lowest clear local minimum from 390 to 750 nm, and its place is only rough.", "The lowest plasmon is taken as the first energy at which ε₁ rises through zero with an ε₂ under 2, or under 5 if that zero is sharp. The strongest peak of energy loss can lie far higher. Over 8 eV ε₁ often grazes zero, so the plasmon can be many eV wide, and another zero could have counted. Its energy hasn't been tested against measurement."], "structure": {"cell": {"a": 5.923, "b": 13.826, "c": 5.921}, "sites": [["Ca", "8j", 0.2474, 0.1615, 0], ["Rh", "4a", 0, 0, 0.25], ["Ir", "4b", 0.5, 0, 0.25], ["Ge", "8j", 0.2479, 0.4, 0]], "relaxed_in": "r²SCAN", "starting_structure": "a calculated one from the Alexandria database"}, "values": {"unscreened_plasma_energy_of_free_electrons_eV": 2.93, "least_unscreened_plasma_energy_over_polarisations_eV": 2.8, "polarisation_of_plasmon_and_onset": "none, as they are those of the mean ε", "lowest_plasmon_eV": 14.29, "interband_onset_eV": null, "reflectance_percent": {"450 nm": 36, "550 nm": 47, "633 nm": 48, "650 nm": 48}, "permittivity_at_633_nm": {"ε1": 4.5, "ε2": 16}, "dip_in_reflectance": {"wavelength_nm": 420, "reflectance_percent": 34}, "interband_ε2": {"0.5 eV": 14, "0.75 eV": 11, "1 eV": 17, "1.25 eV": 21, "1.5 eV": 17, "2 eV": 16, "3 eV": 9.4, "5 eV": 7.1}, "colour_CIELAB": {"L*": 74, "a*": -4, "b*": 10, "C*": 11}, "sunlight_absorbed_by_an_opaque_piece_percent": 52, "daylight_through_a_10_nm_film_percent": 29, "width_of_hyperbolic_range_eV": 0.0, "absorption_of_a_small_sphere_in_water_um2_per_um3": {"400 to 700 nm": 19, "700 to 1350 nm": 6.3}, "mean_interband_ε2_from_800_to_2500_nm": 16}, "ground_state": {"method": "r²SCAN", "program": "dft", "energy_above_hull_meV_per_atom": 31, "magnetic_order": "none"}, "notes_on_the_results": {"notes": ["The free electrons' plasma energy is 2.93 eV (2.8 along a, 3.0 along b and 3.0 along c). The mean ε₁ first rises through zero at 0.72 eV, but with an ε₂ of 12 that is too damped to count as a plasmon. The lowest zero that is sharp, or has little loss, is the plasmon at 14.29 eV.", "Up to 8 eV, the mean ε₂ of the transitions between bands has local peaks of 22 at 1.2 eV and 12 at 3.3 eV. It is already over 1 at 0.3 eV, the lowest energy that is looked at, so no onset is given. A clear window, in which it stays under 1 just above the plasmon, is looked for only where the plasmon lies under 5 eV.", "At 633 nm, by axis, ε is 7.7 + 19i along a, −2.5 + 9.4i along b and 8.3 + 19i along c.", "Between 0.5 and 5 eV, a small sphere of it in water absorbs with its most prominent peak at 2.68 eV, where its cross-section for each volume is 26 μm² per μm³ and ε is 1.0 + 5.0i for the polarisation that absorbs most. By 5 eV that cross-section has risen further, to 62. The sphere's plasmon needs ε₁ near −3.5 and a small ε₂.", "From 5.35 eV to 7.28 eV, ε₁ is negative for one polarisation and positive for another, and that is the widest of several such stretches. But to count as hyperbolic it has to be larger in size than ε₂ in both, and no such range is 0.05 eV wide. Within that stretch it comes nearest at 6.00 eV, where ε is 1.2 + 5.1i along a, −1.3 + 6.2i along b and 1.2 + 5.0i along c."]}, "run_times": {"this_property": ["r²SCAN single point with independent-particle optics (12 atoms, 256 k-points, 193 bands, k·p interpolation between the k-points): 3.5 min on 4 vCPUs (AMD EPYC)."]}}